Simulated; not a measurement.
{"formula": "Rb2MnSe2", "space_group": "Ibam", "property": "electronic permittivity and Born charges", "method": {"name": "HSE06 perturbation theory, with the ions held, on the structure from r²SCAN+rVV10, in its magnetic order", "program": "dft", "known_error": "In our tests of HSE06 on 15 magnetic insulators, beside four in which it gave no value or didn't finish, the electronic permittivity was typically 6% from the measured one, and no crystal's mean error was much over 10%, except in two compounds of Eu, whose values were 20 and 51% too high."}, "notes": ["The indices and the reflectance, at normal incidence, hold well below the gap and above the vibrations, and the polarisability is by Clausius and Mossotti's relation. A single permittivity is a mean over directions, and the single index and the reflectance follow from the mean electronic permittivity. The principal indices are listed lowest first, and the birefringence is their spread.", "Tensors have x along a and y in the plane of a and b, and a Born tensor is that of the atom at its site's listed position, with a row for each direction of the field.", "The structure's stability wasn't tested in HSE06.", "The remaining notes are on the crystal's structure and ground state.", "Without a U, the gap in r²SCAN+rVV10 of a compound with moments on an open d shell can be several times too narrow.", "r²SCAN+rVV10 can choose the wrong magnetic order, or give one to a crystal that really has none."], "caution": "Some of these results are doubtful; see the notes after them.", "structure": {"cell": {"a": 7.274, "b": 13.673, "c": 6.466}, "sites": [["Rb", "8j", 0.1624, 0.3532, 0], ["Mn", "4a", 0, 0, 0.25], ["Se", "8j", 0.1888, 0.1023, 0]], "relaxed_in": "r²SCAN+rVV10", "starting_structure": "a measured one from the Crystallography Open Database"}, "values": {"electronic_permittivity": 3.79, "refractive_index": 1.95, "principal_refractive_indices": [1.892, 1.9, 2.047], "birefringence": 0.155, "reflectance_below_the_gap": 0.103, "electronic_polarisability_Å3_per_formula_unit": 18.5, "electronic_permittivity_tensor": [[3.61, 0, 0], [0, 3.58, 0], [0, 0, 4.19]], "born_charges_e": [{"site": "Rb", "mean": 1.18, "tensor": [[1.21, 0.2, 0], [0.08, 1.2, 0], [0, 0, 1.12]]}, {"site": "Mn", "mean": 1.5, "tensor": [[1.15, 0, 0], [0, 1.1, 0], [0, 0, 2.25]]}, {"site": "Se", "mean": -1.93, "tensor": [[-1.79, -0.53, 0], [-0.49, -1.75, 0], [0, 0, -2.24]]}]}, "ground_state": {"method": "r²SCAN+rVV10", "program": "dft", "energy_above_hull_meV_per_atom": 0, "magnetic_order": "antiferromagnetic"}, "notes_on_the_results": {"notes": ["Those differ slightly, which adds to the error of any difference between the runs, and can by itself fail a check.", "The field's k-mesh was a little too coarse. So HSE06's response is corrected by half of the change that PBEsol+U shows from that mesh to a converged one, since HSE06's electronic permittivity changed by about that share in our tests. Uncorrected, the mean electronic permittivity is 3.76."]}, "run_times": {"this_property": ["HSE06 single point (10 atoms, 16 k-points, spin-polarised): 30 s on 16 vCPUs (AMD EPYC).", "HSE06 DFPT permittivity and Born charges with their ground state (10 atoms, 16 k-points, spin-polarised): 16 min on 32 vCPUs (Intel Xeon).", "PBEsol+U single point, 2 runs (10 atoms, spin-polarised): 15 s (32 k-points) and 55 s (135 k-points) on 4 vCPUs.", "PBEsol+U single point with band energies (10 atoms, 135 k-points, bands at 61 k-points, spin-polarised): 22 s on 16 vCPUs (AMD EPYC).", "PBEsol+U single point with band energies (10 atoms, 135 k-points, bands at 16 k-points, spin-polarised): 70 s on 4 vCPUs (Intel Xeon).", "PBEsol+U DFPT permittivity and Born charges with their ground state (10 atoms, 16 k-points, spin-polarised): 5.7 min on 4 vCPUs (Intel Xeon).", "PBEsol+U DFPT permittivity and Born charges with their ground state (10 atoms, 48 k-points, further k-points of its own for the field's response, spin-polarised): 39 s on 16 vCPUs (AMD EPYC).", "Together these used 9.5 vCPU-hours."]}}